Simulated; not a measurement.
{"formula": "Mg(H2PO4)2·4H2O", "space_group": "P-1", "property": "Seebeck coefficient against doping and temperature", "of": {"carriers": "holes"}, "method": {"name": "Boltzmann equation at a constant relaxation time, on HSE06's bands with spin–orbit coupling, as our own script fitted them to its levels and r²SCAN's", "program": "The DFT code and BoltzTraP2 26.3.1", "known_error": "In our only tests with gaps over 1 eV in r²SCAN, on three oxides and TiCoSb, whose gaps reach 2.2 eV, it fell short of all 14 measured coefficients, typically by a third. Our checks add no k-points between the lines that a note describes, so a value can occasionally be off by several times what they show, above all where many bands cross near an edge, as in a supercell."}, "notes": ["Each mass is that of one parabolic band with as many holes and the same conductivity or Seebeck coefficient.", "The values without an axis are for grains of all orientations side by side. In so low a symmetry the axes are the conductivity's principal ones, which are found anew at each doping and temperature.", "While one sign of carrier conducts, the coefficient depends on how the relaxation time changes with energy, and not on its length. The second set of values has scattering in proportion to the density of states, which in doped crystals missed measurements by more, nearly always falling short, and sometimes had the wrong sign.", "Doping only moves the Fermi level in the static crystal's bands, which is crude at 10²¹ per cm³. Phonon drag and polarons are left out, and whether the crystal can be so doped or so heated isn't calculated.", "The remaining notes are on the crystal's structure and ground state.", "The gap in r²SCAN+rVV10 is typically 20 to 30% too narrow, by our tests."], "caution": "Some of these results are doubtful; see the notes after them.", "structure": {"cell": {"a": 7.491, "b": 7.688, "c": 9.025, "alpha": 67.37, "beta": 85.49, "gamma": 73.72}, "sites": [["Mg", "2i", 0.1446, 0.2314, 0.2952], ["H", "2i", 0.0058, 0.3273, 0.7962], ["H", "2i", 0.1783, 0.7369, 0.8727], ["H", "2i", 0.172, 0.6287, 0.5089], ["H", "2i", 0.2128, 0.8705, 0.0955], ["H", "2i", 0.3227, -0.0072, 0.8537], ["H", "2i", 0.3017, 0.0424, 0.0686], ["H", "2i", 0.3228, 0.4434, 0.3853], ["H", "2i", 0.3369, 0.8287, 0.4341], ["H", "2i", 0.3612, 0.5018, 0.5997], ["H", "2i", 0.4059, 0.4265, 0.2265], ["H", "2i", 0.4734, 0.9604, 0.3763], ["H", "2i", 0.5126, 0.2561, 0.8683], ["P", "2i", 0.0893, 0.0988, 0.6884], ["P", "2i", 0.2397, 0.4345, 0.9152], ["O", "2i", 0.026, 0.7931, 0.2019], ["O", "2i", 0.0368, 0.9083, 0.7403], ["O", "2i", 0.0562, 0.2297, 0.5145], ["O", "2i", 0.0652, 0.5016, 0.8109], ["O", "2i", 0.2537, 0.2616, 0.0716], ["O", "2i", 0.2634, 0.6126, 0.9491], ["O", "2i", 0.3009, 0.0554, 0.7342], ["O", "2i", 0.3061, 0.5857, 0.4928], ["O", "2i", 0.3213, 0.9189, 0.0497], ["O", "2i", 0.3362, 0.3666, 0.317], ["O", "2i", 0.3434, 0.9644, 0.3965], ["O", "2i", 0.4107, 0.3799, 0.8115]], "relaxed_in": "r²SCAN+rVV10", "starting_structure": "a measured one from the Crystallography Open Database"}, "values": {"net_doping_per_cm3": [1e+18, 1e+19, 1e+20, 1e+21], "seebeck_coefficient_microvolt_per_K": {"300 K": [742, 544, 344, 133], "600 K": [774, 576, 377, 175], "900 K": [814, 616, 418, 220]}, "seebeck_coefficient_with_scattering_by_density_of_states_microvolt_per_K": {"300 K": [757, 558, 359, 148], "600 K": [785, 587, 388, 186], "900 K": [820, 622, 423, 225]}, "seebeck_coefficient_by_axis_microvolt_per_K": {"best conducting": {"300 K": [741, 542, 343, 129], "600 K": [760, 562, 362, 156], "900 K": [792, 593, 394, 195]}, "second": {"300 K": [740, 541, 342, 138], "600 K": [794, 596, 398, 201], "900 K": [843, 644, 446, 251]}, "third": {"300 K": [763, 564, 366, 166], "600 K": [829, 630, 432, 236], "900 K": [871, 672, 474, 276]}}, "conductivity_over_relaxation_time_1e18_per_ohm_m_s": {"300 K": [0.0017, 0.017, 0.17, 1.5], "600 K": [0.001, 0.01, 0.099, 0.88], "900 K": [0.00072, 0.0072, 0.072, 0.65]}, "conductivity_over_relaxation_time_by_axis_1e18_per_ohm_m_s": {"best conducting": {"300 K": [0.0037, 0.037, 0.36, 3.2], "600 K": [0.0021, 0.02, 0.2, 1.7], "900 K": [0.0014, 0.013, 0.13, 1.2]}, "second": {"300 K": [0.0011, 0.011, 0.11, 0.9], "600 K": [0.00069, 0.0069, 0.068, 0.62], "900 K": [0.00056, 0.0056, 0.055, 0.52]}, "third": {"300 K": [0.00035, 0.0035, 0.034, 0.31], "600 K": [0.00028, 0.0028, 0.028, 0.27], "900 K": [0.00027, 0.0027, 0.027, 0.26]}}, "fermi_level_below_the_valence_band_top_eV": {"300 K": [-0.19, -0.13, -0.07, 0.0], "600 K": [-0.41, -0.29, -0.17, -0.04], "900 K": [-0.64, -0.46, -0.29, -0.1]}, "conductivity_mass_in_electron_masses": {"300 K": [17, 17, 17, 19], "600 K": [28, 28, 28, 32], "900 K": [39, 39, 39, 43]}, "seebeck_mass_in_electron_masses": {"300 K": [6.9, 6.9, 6.7, 5.2], "600 K": [4.4, 4.4, 4.3, 3.8], "900 K": [4.0, 4.0, 4.0, 3.8]}, "highest_power_factor_over_relaxation_time_1e10_W_per_m_K2_s": {"300 K": 3.2, "600 K": 2.7, "900 K": 3.2}, "doping_at_that_power_factor_per_cm3": {"300 K": 5e+20, "600 K": 7e+20, "900 K": 1e+21}, "seebeck_coefficient_at_that_power_factor_microvolt_per_K": {"300 K": 200, "600 K": 202, "900 K": 220}, "gap_of_these_bands_eV": 7.59}, "ground_state": {"method": "r²SCAN+rVV10", "program": "dft", "energy_above_hull_meV_per_atom": 0, "magnetic_order": "none"}, "notes_on_the_results": {"notes": ["The holes are so heavy that they may hop rather than move in bands, which the calculation assumes.", "The bands are r²SCAN's, corrected by a fit to HSE06's own levels at 37 k-points. Near the edges the fit misses a point that is left out of it by about 4 meV, on average.", "The bands have a gap of 7.59 eV, against a gap of 6.37 eV in r²SCAN with spin–orbit coupling.", "Within 0.3 eV of their top, the valence bands have maxima at the zone-boundary point k = (0.5, 0.5, 0) (one valley), at the zone-boundary point k = (0.5, 0, −0.5) (one valley, 0.09 eV lower) and at the zone-boundary point k = (0.5, 0, 0) (one valley, 0.18 eV lower). Here k is in the reciprocal axes of the conventional cell. Valleys with a barrier of under 15 meV between them count as one. Where two bands cross, the interpolation can make the crossing look like a valley.", "The sums count the calculated bands' states within 1.2 eV of the band edges, with BoltzTraP2's limit on the Fermi function's argument (fd._FD_XMAX) set to 60. For the second set, our script finds the mean squared velocity at each energy in bins of 0.005 meV, on up to eight randomly shifted k-meshes.", "BoltzTraP2 interpolated the bands from 489 k-points that symmetry leaves distinct, and misses further points near the edges by about 1 meV. The crystal's lattice planes lie up to 8.3 Å apart, so each k-point near a band edge was put on a line of 16 across the zone, at right angles to those planes. As a check, the sums were repeated with lines of half as many, and with a Fourier series that is smoother from one line to the next, each time with other random shifts. That changes the given tables of Seebeck coefficients and conductivities by 2% or less, with a coefficient's size taken as at least 86 μV/K and at most 500.", "The highest power factor is sought among the dopings of 10¹⁷ to 10²¹ per cm³ that give the coefficient the carriers' own sign, and leave the Fermi level within 0.5 eV of the gap. At 900 K it is still rising at one of those limits.", "The remaining notes are on the crystal's structure and ground state.", "Its volume ends 5% smaller than in the measured structure from which it began. The calculation leaves out thermal and zero-point expansion."]}, "run_times": {"this_property": ["r²SCAN single point, 2 runs (54 atoms): 11 s (3×3×3 k-mesh) and 24 s (100 k-points) on 16 vCPUs (AMD EPYC).", "r²SCAN single point with band energies, 2 runs (54 atoms, 3×3×3 k-mesh): 20 s (bands at 30 k-points) and 24 s (bands at 107 k-points) on 16 vCPUs (AMD EPYC).", "r²SCAN+SOC single point with band energies, 6 runs (54 atoms, 3×3×3 k-mesh): from 28 s (bands at 4 k-points) to 2.5 min (bands at 51 k-points) on 16 vCPUs (Intel Xeon), summing to 7.1 min.", "Gaussian-process model of a hybrid's correction to the bands, 3 runs: 1 to 2 s each on 4 vCPUs (AMD EPYC), summing to 5 s.", "HSE06+SOC single point with band energies, 5 runs (54 atoms, 12 k-points, bands at 6 k-points, light settings): 2.1 to 3.9 min each on 32 vCPUs (Intel Xeon), summing to 15 min.", "r²SCAN+SOC single point with band energies, 5 runs (54 atoms, 3×3×3 k-mesh, bands at 75 k-points): 1.7 to 3.5 min each on 16 vCPUs (Intel Xeon), summing to 13 min.", "BoltzTraP2, band interpolation and Boltzmann transport, 3 runs (54 atoms, 20 bands): from 33 s (273 irreducible k-points) to 40 s (489 irreducible k-points) on 4 vCPUs (AMD EPYC), summing to 1.8 min.", "BoltzTraP2, band interpolation and search for valleys (54 atoms, 20 bands, 120 irreducible k-points): 3 s on 4 vCPUs (AMD EPYC).", "Together these used 13 vCPU-hours."]}}